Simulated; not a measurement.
{"formula": "CaGeO3", "space_group": "P-1", "property": "point defect", "of": {"defect": "interstitial O"}, "method": {"name": "r²SCAN supercell at one k-point, searched from several starting structures in PBEsol, corrected for its size, and set against HSE06's band edges", "program": "VASP 6.6.1, with our DFT code for the band edges and the permittivity, and pydefect 0.10.1 for the correction"}, "notes": ["Charges from +2 to −2 were calculated, in a supercell of 90 atoms whose images lie 10.7 Å apart. There, at one mean-value k-point, away from Γ, VASP relaxed 16 defect structures with PBEsol, and then, with r²SCAN, the best at each charge that the defect held. A relaxation stops, often at its first step in the second functional, once it is predicted to gain under 4 meV more in the first or 8 meV in the second, and that gain is counted. One that runs out of steps may have up to 50 meV left. The size correction (after Kumagai and Oba) uses a static permittivity of 8.3 to 14.5 by axis.", "The remaining notes are on the crystal's structure and ground state.", "A crystal with this formula and space group has been made, but this one began from another, predicted structure, and needn't have the same arrangement of atoms.", "The gap in r²SCAN is typically 20 to 30% too narrow, by our tests."], "values": {"host_band_gap_eV": 5.22, "stable_charges": [1, 0, -2], "transition_levels": [{"charges": "+1/0", "above_valence_band_eV": 1.28, "below_conduction_band_eV": 3.95}, {"charges": "0/-2", "above_valence_band_eV": 2.77, "below_conduction_band_eV": 2.46}], "formation_energy_with_fermi_level_at_valence_band_top_eV": {"+2": 1.4, "+1": 1.05, "0": 2.33, "-1": 5.56, "-2": 7.86}, "formation_energy_with_fermi_level_in_mid_gap_eV": 2.33, "growth_for_these_energies": {"favours_the_defect": "most", "chemical_potentials_from_elements_at_0_K_eV": {"O": -1.1}, "in_equilibrium_with": ["the phases into which the crystal would decompose, in its place", "O₂ gas at 1000 K and 1 bar"]}, "opposite_growth": {"chemical_potentials_from_elements_at_0_K_eV": {"O": -2.82}, "in_equilibrium_with": ["the phases into which the crystal would decompose, in its place", "elemental Ge", "solid CaGe₂O₅ from the Materials Project", "solid Ca₂GeO₄ from the Materials Project"], "adds_to_formation_energy_eV": 1.72}, "unpaired_electrons": {"+1": 1, "0": 0, "-2": 0}, "capture_of_a_carrier": {"charge_before": -1, "captures": "electron", "zero_phonon_line_eV": 2.92, "relaxation_energy_eV": 1.73, "mean_phonon_energy_meV": 65, "huang_rhys_factor": 26.8, "classical_barrier_to_nonradiative_capture_eV": 0.2, "emission_peak_if_radiative_eV": 1.19, "emission_width_at_300_K_eV": 0.86}}, "structure": {"cell": {"a": 6.835, "b": 6.846, "c": 9.399, "alpha": 84.84, "beta": 70.65, "gamma": 77.32}, "sites": [["Ca", "2i", 0.0652, 0.4325, 0.1678], ["Ca", "2i", 0.2436, 0.2746, 0.4924], ["Ca", "2i", 0.2821, 0.8932, 0.8681], ["Ge", "2i", 0.1505, 0.9091, 0.2162], ["Ge", "2i", 0.2781, 0.7748, 0.4965], ["Ge", "2i", 0.4786, 0.4427, 0.8093], ["O", "2i", 0.0288, 0.2451, 0.7408], ["O", "2i", 0.0905, 0.1015, 0.0964], ["O", "2i", 0.0947, 0.6247, 0.5651], ["O", "2i", 0.1984, 0.9793, 0.3776], ["O", "2i", 0.2246, 0.5455, 0.9171], ["O", "2i", 0.3617, 0.8837, 0.6165], ["O", "2i", 0.3737, 0.3717, 0.2286], ["O", "2i", 0.4096, 0.7788, 0.104], ["O", "2i", 0.4803, 0.358, 0.634]], "relaxed_in": "r²SCAN", "starting_structure": "a calculated one from the Alexandria database"}, "ground_state": {"method": "r²SCAN", "program": "our DFT code", "energy_above_hull_meV_per_atom": 21, "magnetic_order": "none"}, "notes_on_the_results": {"notes": ["Aligned by the mean electrostatic potential, HSE06's valence-band top lies 0.78 eV below r²SCAN's, and its conduction-band bottom 0.32 eV above r²SCAN's, whose gap is 4.13 eV with the supercell's settings. Unless it is said below, a deep level stays put while those edges move, so its depth changes by that edge's shift.", "The level (0/−2) takes more than one electron at once (negative U), and there the charge −1 lies 0.46 eV higher.", "At a charge of −2, it has 3 Ge at 1.94 to 2.02 Å and 3 Ca at 2.52 to 2.79 Å. At a charge of 0, it has 1 O at 1.47 Å. At a charge of +1, with one unpaired electron and 87% of the atoms' spin on two O, it has 1 O at 1.37 Å.", "At a charge of +2 it or the atoms near it can rearrange, but the best such structure that was found misses being stable by 0.35 eV where it comes nearest: it has 1 O at 1.41 Å, and one O atom has moved 0.9 Å towards it.", "These energies put the crystal 12 meV per atom above its competing phases of other formulas, which is within the functional's error, so it is taken as level with them, which narrows the chemical potentials' range or fixes them. From its element at 0 K, whatever else that would form, it costs 1.10 eV less.", "At a charge of −1 the defect can capture an electron from the conduction-band bottom, which frees 2.92 eV. The atoms then move, by 3.0 amu^½ Å in mass-weighted distance, and give 1.73 eV to phonons, so the emission peaks at 1.19 eV. Of that relaxation, 0.42 eV is the correction for the cell's size, mostly for the ions' polarisation beyond it. The motion and its forces are only those within the cell. By the forces that set off that motion, the phonons' mean energy is 65 meV, and so the Huang–Rhys factor is 27. That makes the band 0.79 eV wide at half its height in the cold, and 0.86 eV at 300 K. The two states' parabolas cross 0.20 eV up, which is the classical barrier to capture without light. Any error in HSE06's gap passes into these energies. This capture is at the level (−1/−2), 2.30 eV above the valence-band top and 2.92 eV below the conduction-band bottom. That isn't among the levels above, since the state at a charge of −1 misses being stable by 0.46 eV where it comes nearest. In that state, with one unpaired electron and 82% of the atoms' spin on two O, it has 3 Ge at 2.04 to 2.17 Å, 2 O at 2.17 to 2.43 Å and 3 Ca at 2.50 to 2.81 Å. Stiff modes rule the phonons' mean energy, so the Huang–Rhys factor is a lower bound. The electron is taken from its band's edge, though by this method it first traps itself in this crystal, by 0.34 eV, which would lower the zero-phonon line by as much. In our tests in GaN, this method's emission peaks were 0.15 to 0.9 eV too low.", "O₂ is taken as no richer than at 1000 K and 1 bar, and all else is at 0 K. With the Fermi level less than 1.29 eV below the conduction-band bottom its energy is below zero, so it would form until it had pushed the Fermi level back.", "Each charge's spin was chosen at a k-point that splits degenerate levels, and in PBEsol unless another came close there, so a higher one may be the true one. Only its likeliest places were calculated, so a lower one may have been missed. Only the nearest neighbours are listed, so longer bonds may be left out. HSE06 often makes so wide a gap too narrow, by a few tenths of an eV or, in the widest, by over 2 eV, so levels may lie further from one edge or both than is given, and one just inside the true gap may be missed. The edges' error also passes into the formation energies of charged states, and of those with a shallow or localised carrier.", "The remaining notes are on the crystal's structure and ground state.", "The crystal lies 21 meV per atom above another structure of this formula, one from the Materials Project in space group I4_1/a."], "on_the_method": {"known_error": "This sort of defect wasn't checked systematically, but donors' levels deeper than 0.1 eV were 0.4 eV from measured ones on average, and anion vacancies' 0.6 eV; formation energies were 0.5 eV off for Schottky and Frenkel pairs, nearly all in halides, and a like calculation of neutral oxygen vacancies was 0.8 eV off."}}, "run_times": {"this_property": ["Our DFT code, r²SCAN single point (30 atoms, 24 k-points): 34 s on 4 vCPUs (Intel Xeon).", "Our DFT code, HSE06 single point with band energies (30 atoms, 18 k-points, bands at 3 k-points): 4.2 min on 16 vCPUs (Intel Xeon).", "Our DFT code, r²SCAN single point with band energies (30 atoms, 60 k-points, bands at 4 k-points): 9 s on 16 vCPUs (AMD EPYC).", "Our DFT code, r²SCAN DFPT Γ-point phonons, permittivity and Born charges with their ground state (30 atoms, 24 k-points, further k-points of its own for the field's response): 79 s on 16 vCPUs (AMD EPYC).", "pydefect, finite-size charge corrections, 17 runs: 2 to 3 s each on 4 vCPUs, summing to 37 s.", "Its runs, timed or not, include those on the perfect crystal, and any on an element, but not those behind its hull of competing phases."]}}